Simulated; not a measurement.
{"formula": "MoPt2Si3", "space_group": "Pmc2_1", "property": "surface energy and work function", "of": {"face": "(0 0 1)", "terminations": ["Si, with MoPt2 at 0.86 Å beneath it as cut", "2 Si, with MoPt2 at 0.98 Å beneath it as cut"]}, "method": {"name": "r²SCAN on a slab", "program": "dft", "known_error": "In our r²SCAN tests, work functions were 0.2 eV too low on average and up to 0.7 (37 faces of 16 crystals), and five elements' mean surface energies within 21% of measurement; compounds' are untested."}, "notes": ["The surface stress is rough: in our test on one face of a metal, it went from 0.8 to 1.9 N/m with the mesh and the thickness.", "The cut breaks 18.7 Pt–Si (2.39 to 2.73 Å), 6.2 Mo–Pt (2.92 to 2.94 Å), 6.2 Mo–Si (2.53 Å), 3.1 Mo–Mo (3.36 Å) and 3.1 Pt–Pt (2.80 Å) bonds per nm², for the two new faces together.", "The slab's two sides differ, so its energy and stress are their means, and any pair of numbers is in the order of the terminations.", "The slab is bare and stoichiometric. A learned potential (PET-OMat) chose its cut and starting positions, from which r²SCAN relaxed it, with its middle held. A reconstruction may have been missed, and no other thickness was tried.", "The values leave out spin–orbit coupling."], "structure": {"cell": {"a": 3.486, "b": 9.205, "c": 5.501}, "sites": [["Mo", "2a", 0, 0.1051, 0], ["Pt", "2a", 0, 0.2148, 0.4988], ["Pt", "2b", 0.5, 0.4705, 0.5], ["Si", "2a", 0, 0.3729, 0.1553], ["Si", "2b", 0.5, 0.0649, 0.3277], ["Si", "2b", 0.5, 0.2783, 0.816]], "relaxed_in": "r²SCAN", "starting_structure": "a measured one from the Crystallography Open Database", "slab": {"atoms": 24, "thickness_A": 11.0, "surface_cell": {"a": 3.49, "b": 9.21, "gamma": 90.0}}}, "values": {"mean_surface_energy_J_per_m2": 2.23, "work_function_eV": [4.91, 4.96], "mean_tensile_surface_stress_averaged_over_directions_N_per_m": 1.9, "outer_atoms_move_out_from_slab_middle_A": [{"Si": -0.1}, {"Si": {"least": -0.24, "greatest": -0.09}}]}, "ground_state": {"method": "r²SCAN", "program": "dft", "energy_above_hull_meV_per_atom": 0, "magnetic_order": "none"}, "run_times": {"this_property": ["The learned potential PET-OMat, first guess at the structure, which DFT may not use (12 atoms): 8 s on 4 vCPUs (Intel Xeon).", "The learned potential PET-OMat, screening and relaxations of candidate slabs, 3 runs (at most 112 atoms): from 41 s (1 face) to 3.1 min (14 faces) on 16 vCPUs (Intel Xeon), summing to 4.7 min.", "r²SCAN relaxation in a fixed cell, 3 runs (cell with vacuum): from 41 s (24 atoms, 44 k-points, 5 steps) to 2.1 min (48 atoms, 28 k-points, 6 steps) on 16 vCPUs (AMD EPYC), summing to 3.7 min.", "r²SCAN single point, 6 runs: from 25 s (12 atoms, 1,152 k-points) to 81 s (48 atoms, 50 k-points, cell with vacuum) on 16 vCPUs (AMD EPYC), summing to 4.5 min.", "Together these used 3.4 vCPU-hours.", "These runs were for 3 cuts of its faces together."]}}